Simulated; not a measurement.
{"series": "A surface atom hands back one end group and leaves with two (the surface: Ge(111), with one H on each top Ge atom; the site: 1; the atom's end groups: H₂X; the atom's bonds to the solid: 1; the added atom: Si; the group that moves: X)", "what_changes": "the halogen X", "about": "These values are gathered from the members' own records, and the series may have further members that aren't given here. A pair of members is compared in the methods that have both. The methods disagree on it if two put it in opposite orders, each by more than any stated margin, and it's otherwise too close to tell if one is within that margin. Signs are counted likewise. A percentage is null where the mean size is within the margin. Agreement between methods doesn't show that they're right.", "quantities": [{"quantity": "the reaction energy, in eV", "methods_and_checks": [{"for": ["F"], "about": "Plane-wave PAW DFT on slabs in VASP 6.6.1, with no zero-point terms. A learned potential proposed the structures, r²SCAN+rVV10 converged them, and any other method is a single point on those. Against seven measured activation energies of eliminations from silanes, halodisilanes and germanes in the gas, r²SCAN+rVV10 with zero-point terms was off by 0.18 eV on average (8%), and missed our mark on the changes between like reactions (0.28 eV off, or about 100% of their mean size). On those molecules ωB97M-V (7%) and CCSD(T) (5%) met our marks. Taking SiF₂, SiCl₂, GeCl₂ or GeBr₂ out of a whole dimer on a perfect (100) terrace needed about twice the energy that their measured desorption temperatures imply (2.1 eV or 93% more, for an assumed prefactor of 10¹⁴ per second), which missed our mark, so a real face probably loses them by another route. These checks, and any counts of repeated searches, are from calculations in our DFT code, another code. The quickest 26 of 28 steps that were searched afresh in both codes had the same sort of outcome, though in one a search found only a part of the path. Their r²SCAN+rVV10 barriers and other energies differed by a mean 0.018 eV (under 2%), and by at most 0.05 eV but for two reaction energies (0.13 and 0.28 eV), whose searches probably found different products. The other 2 weren't compared. RPBE has no dispersion term, so can put a state that dispersion binds, as it does a large adsorbed molecule, far too high. The methods' agreement is therefore also counted without it. A value “on a cluster” is a hybrid's on the slab, corrected to the named method on a cluster that is cut from it, and so isn't independent of that hybrid's."}, {"for": ["Cl"], "about": "Plane-wave PAW DFT on slabs in VASP 6.6.1, with no zero-point terms. A learned potential proposed the structures, r²SCAN+rVV10 converged them, and any other method is a single point on those. Against seven measured activation energies of eliminations from silanes, halodisilanes and germanes in the gas, r²SCAN+rVV10 with zero-point terms was off by 0.18 eV on average (8%), and missed our mark on the changes between like reactions (0.28 eV off, or about 100% of their mean size). On those molecules ωB97M-V (7%) and CCSD(T) (5%) met our marks. Taking SiF₂, SiCl₂, GeCl₂ or GeBr₂ out of a whole dimer on a perfect (100) terrace needed about twice the energy that their measured desorption temperatures imply (2.1 eV or 93% more, for an assumed prefactor of 10¹⁴ per second), which missed our mark, so a real face probably loses them by another route. These checks, and any counts of repeated searches, are from calculations in our DFT code, another code. The quickest 26 of 28 steps that were searched afresh in both codes had the same sort of outcome, though in one a search found only a part of the path. Their r²SCAN+rVV10 barriers and other energies differed by a mean 0.018 eV (under 2%), and by at most 0.05 eV but for two reaction energies (0.13 and 0.28 eV), whose searches probably found different products. The other 2 weren't compared. RPBE has no dispersion term, so can put a state that dispersion binds, as it does a large adsorbed molecule, far too high. The methods' agreement is therefore also counted without it."}], "members": [{"member": "F", "note": "Its own record lists a doubt.", "r²SCAN+rVV10": 3.84, "CCSD(T) on a cluster": 3.76, "HSE06-D3(BJ)": 3.88, "rev-vdW-DF2": 3.54, "RPBE": 3.17, "ωB97M-V on a cluster": 3.63}, {"member": "Cl", "r²SCAN+rVV10": 3.23, "HSE06-D3(BJ)": 3.26, "rev-vdW-DF2": 2.95, "RPBE": 2.62}], "agreement": {"margin": 0.03, "all methods but CCSD(T) on a cluster and RPBE and ωB97M-V on a cluster": {"on_each_member's_sign": {"agree": 2, "disagree": 0}, "on_each_pair's_order": {"agree": 1, "disagree": 0}}, "all methods": {"on_each_member's_sign": {"agree": 2, "disagree": 0}, "on_each_pair's_order": {"agree": 1, "disagree": 0}}, "HSE06-D3(BJ) against r²SCAN+rVV10": {"on_each_member's_sign": {"agree": 2, "disagree": 0}, "on_each_pair's_order": {"agree": 1, "disagree": 0}, "mean_difference": 0.035, "mean_absolute_difference_as_percent_of_the_mean_size": 1.0, "mean_absolute_difference_in_changes_between_members_as_percent_of_their_mean_size": 1.6}, "rev-vdW-DF2 against r²SCAN+rVV10": {"on_each_member's_sign": {"agree": 2, "disagree": 0}, "on_each_pair's_order": {"agree": 1, "disagree": 0}, "mean_difference": -0.29, "mean_absolute_difference_as_percent_of_the_mean_size": 8.2, "mean_absolute_difference_in_changes_between_members_as_percent_of_their_mean_size": 3.3}, "RPBE against r²SCAN+rVV10": {"on_each_member's_sign": {"agree": 2, "disagree": 0}, "on_each_pair's_order": {"agree": 1, "disagree": 0}, "mean_difference": -0.64, "mean_absolute_difference_as_percent_of_the_mean_size": 18.1, "mean_absolute_difference_in_changes_between_members_as_percent_of_their_mean_size": 9.8}}}]}